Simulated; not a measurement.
{"material": "amorphous SiO₂/largely crystalline HfO₂ with an oxide layer of 75% Nb and 25% Sr", "family": "dipole layers between amorphous silica and largely crystalline hafnia", "design": {"dopant": "Sr", "codopant": "Nb", "share": 75}, "added_cations_1e14_per_cm2": {"Nb": 5.44, "Sr": 1.81}, "method": "Learned potentials made this structure. NEP89 quenched the two films, and PET-MAD relaxed them, and then, with every mass set to 25 u, melted the middle of the stack at 5000 K, held it at 3200 K for 4.5 ps, cooled it to 1400 K in 9 ps and then to 100 K, and relaxed it. r²SCAN at 500 eV (PAW, Γ point, dipole correction) then relaxed it for up to 12 steps, towards 0.12 eV/Å. Atoms tagged 0 stayed where the potentials put them, and those tagged 2 moved as one body. The undoped stacks' and crystalline oxides' values were calculated beforehand in the DFT code, with the same PAW files. A threshold shift is the vacuum step of a blank, which is the same stack with a layer of HfO₂, less this stack's.", "check_against_measurements": "This method missed its check: for six elements, differences between mean shifts were 0.32 V off, where 0.25 was allowed and predicting no change gives 0.44. That supports a large change's direction, and not its size. The other quantities are unchecked. No measured shift was compared for Nb. Measured with Sr alone, in other stacks: the most negative of five caps of unknown dose (Kirsch et al., Applied Physics Letters, 2008), whose shifts were 0.25 to 0.6 V in size (Sivasubramani et al., VLSI Symposium 2007).", "limits": "There is no silicon channel, gate metal or fixed charge, and the layer was put at the interface by hand. The potentials have no explicit long-range electrostatics. PET-MAD's energies favour large dipoles more than r²SCAN's do, so it probably exaggerates differences between layers. The slab's free faces can set its gap. The melt's height is fixed by an assumed volume for each oxide, which the added thickness mostly repeats.", "note": "This is one small glass. Its step scatters from glass to glass by 0.6 to 1.2 V, depending on the layer, so only the mean of many is a prediction. A state's shares are as the DFT code divides it among the atoms, and another division would give other shares.", "zero_of_the_shifts": "The blank only adds HfO₂ to HfO₂, which should shift nothing, yet its vacuum step lies 0.26 ± 0.05 V from that of the stack with no layer, for an unknown cause. So the zero of these shifts is unsure by about that much, and those from the blank were mostly more negative than the measured ones.", "threshold_shift_of_all_cells_V": {"mean": -0.516, "standard_error": 0.071, "cells": 128, "mean_from_the_stack_with_no_layer": -0.252}, "r2SCAN": {"vacuum_step_hafnia_less_silica_eV": -0.417, "slab_gap_eV": 3.287, "highest_filled_state_shares": {"O": 0.94, "Si": 0.0, "Hf": 0.05, "Nb": 0.0, "Sr": 0.0}, "lowest_empty_state_shares": {"O": 0.34, "Si": 0.0, "Hf": 0.05, "Nb": 0.61, "Sr": 0.0}, "threshold_shift_V": -1.191, "largest_force_left_eV_per_angstrom": 0.082, "dopants": {"Nb": {"effective_coordination_number": 4.76, "oxygen_bond_angstrom": 1.924, "share_of_its_oxygens_on_Si": 0.08, "share_of_its_oxygens_on_Hf": 0.69}, "Sr": {"effective_coordination_number": 5.41, "oxygen_bond_angstrom": 2.536, "share_of_its_oxygens_on_Si": 0.0, "share_of_its_oxygens_on_Hf": 0.5}}, "Si_O_Si_bridges": 47, "oxygens_on_one_Si": 2, "O_O_bonds": 0}, "structure_from_the_learned_potentials": {"cell_angstrom": [10.5, 10.5, 29.0], "elements": "O O O Si O Si O Si O O O Si Si O Si O Si O O Si O O O Si Si O O O Si Si O Si O Si O Si O Si O Si O O Si O Si O O O O Si O O O O O O O O O O Si O Si O Si O O O O O Si O Hf Hf O Hf O O O O O O Hf O Hf Hf O Hf O Hf O O O O O Hf Hf Hf O O Hf O Hf O O O O Hf Hf O O O Hf O O O Hf O O Hf O O O Hf O O O O O O Hf O Hf O O O Hf O O Hf O O Hf O O O O O Nb O Nb O O Sr Nb O O O O Nb O Sr Nb O Nb O O O O", "tags": "1110100110100011111010010000001110010101011001001011010100111100100011102221121221221211112211121112121211212121221211222122212121112122121212211111111111111111111111111", "positions_angstrom": [[2.721, 5.823, 9.778], [3.837, 1.89, 11.74], [4.359, 0.416, 9.588], [3.048, 6.274, 8.273], [6.012, 6.409, 9.857], [3.704, 4.766, 5.808], [3.866, 1.414, 7.319], [4.282, 0.409, 11.219], [0.551, 9.552, 11.905], [5.513, 8.206, 5.194], [6.661, 5.175, 11.908], [8.765, 9.824, 6.126], [5.03, 0.634, 8.135], [2.208, 0.648, 5.37], [1.995, 8.976, 11.365], [5.779, 10.455, 11.657], [5.683, 7.543, 8.756], [8.227, 9.77, 11.166], [8.562, 1.523, 9.654], [8.962, 6.721, 6.317], [4.406, 6.676, 11.871], [8.94, 5.704, 7.597], [10.147, 10.12, 5.282], [2.995, 6.106, 11.351], [7.987, 1.631, 8.113], [7.657, 6.452, 5.347], [0.04, 3.918, 8.754], [5.44, 9.821, 7.244], [5.764, 9.775, 5.637], [8.961, 4.293, 8.394], [3.274, 9.817, 11.899], [6.712, 9.271, 11.074], [0.761, 1.184, 9.172], [3.611, 1.467, 5.718], [2.461, 5.691, 5.205], [5.95, 6.544, 11.475], [8.666, 0.412, 7.316], [8.888, 2.014, 11.191], [1.766, 6.825, 7.452], [0.833, 10.056, 8.954], [6.324, 6.992, 7.391], [7.839, 4.352, 9.604], [3.61, 3.313, 10.962], [6.371, 1.542, 8.186], [6.106, 6.777, 5.785], [9.25, 1.125, 12.499], [8.414, 3.063, 7.464], [5.112, 5.533, 5.382], [2.037, 9.317, 9.77], [1.471, 6.856, 5.843], [6.266, 8.876, 9.532], [10.047, 9.218, 9.557], [4.819, 0.511, 5.042], [3.012, 4.544, 11.912], [8.879, 8.308, 6.722], [5.156, 3.651, 10.408], [3.632, 4.993, 7.429], [3.628, 3.132, 5.396], [2.018, 7.369, 11.719], [10.325, 2.834, 11.035], [9.667, 9.008, 11.147], [6.611, 7.923, 11.985], [1.202, 9.896, 5.788], [1.726, 8.403, 5.309], [6.756, 3.989, 10.795], [1.096, 9.805, 7.393], [4.09, 7.516, 8.472], [7.354, 10.024, 5.309], [7.525, 2.808, 11.606], [2.362, 3.072, 9.918], [0.775, 2.747, 9.692], [10.402, 6.494, 5.576], [4.102, 9.346, 23.524], [9.359, 9.341, 23.536], [5.249, 0.593, 23.958], [3.117, 9.369, 19.764], [1.76, 4.11, 19.947], [0.322, 2.341, 22.14], [5.329, 6.498, 16.024], [5.574, 5.845, 22.139], [5.245, 4.096, 23.954], [7.023, 5.555, 18.271], [4.098, 5.843, 23.524], [8.105, 2.341, 21.953], [5.791, 0.664, 18.616], [1.44, 0.593, 22.422], [6.908, 4.156, 20.332], [0.305, 0.472, 18.281], [2.056, 6.388, 17.988], [8.338, 5.876, 19.852], [0.325, 9.343, 22.141], [8.1, 5.845, 21.953], [1.726, 0.61, 20.291], [0.002, 6.737, 14.408], [1.67, 7.546, 20.289], [1.434, 7.592, 22.418], [3.158, 5.963, 19.758], [2.984, 2.262, 19.78], [7.066, 7.564, 20.337], [2.808, 0.598, 23.897], [0.373, 4.054, 18.329], [0.002, 7.588, 23.952], [0.428, 7.605, 18.67], [5.244, 7.594, 23.955], [6.258, 3.812, 16.543], [6.97, 0.59, 20.306], [8.063, 0.594, 23.915], [8.108, 9.564, 16.496], [4.099, 2.343, 23.526], [4.471, 2.418, 18.237], [2.848, 5.84, 21.935], [3.785, 0.417, 15.236], [1.436, 4.091, 22.419], [2.853, 9.354, 21.937], [4.332, 4.113, 20.157], [5.58, 9.346, 22.145], [8.443, 2.359, 19.931], [4.144, 7.662, 19.759], [2.805, 4.094, 23.893], [9.356, 2.339, 23.536], [0.32, 5.84, 22.136], [9.909, 0.343, 16.364], [8.059, 7.594, 23.91], [6.69, 4.094, 22.435], [0.002, 4.09, 23.954], [6.95, 2.494, 18.549], [2.852, 2.341, 21.936], [1.637, 2.039, 18.199], [2.806, 7.595, 23.887], [9.492, 0.598, 19.793], [8.22, 9.189, 19.864], [8.675, 2.285, 14.872], [9.354, 5.839, 23.535], [4.325, 9.851, 17.85], [8.058, 4.092, 23.909], [8.108, 9.351, 21.954], [7.235, 5.901, 16.155], [0.006, 0.59, 23.957], [9.541, 7.592, 20.155], [6.694, 0.594, 22.439], [3.133, 8.0, 15.756], [5.579, 2.343, 22.146], [6.689, 7.594, 22.436], [9.457, 4.059, 20.075], [9.519, 9.089, 18.127], [9.356, 7.655, 11.99], [1.594, 9.373, 18.332], [9.416, 2.53, 17.971], [9.798, 0.886, 14.351], [6.181, 9.223, 15.583], [7.844, 2.78, 16.618], [4.279, 0.571, 20.02], [9.895, 5.871, 18.347], [2.876, 2.562, 15.964], [5.635, 4.08, 18.756], [7.002, 9.512, 18.27], [7.768, 6.132, 14.141], [3.089, 4.982, 15.214], [0.882, 1.719, 14.373], [3.509, 6.222, 16.397], [8.342, 7.581, 16.136], [10.485, 4.297, 14.51], [8.994, 7.508, 13.949], [8.953, 9.489, 14.405], [4.406, 9.436, 15.987], [1.012, 4.021, 16.549], [7.138, 0.961, 16.616], [4.256, 5.274, 18.035], [8.69, 4.463, 16.166]]}, "structure_after_r2SCAN": {"cell_angstrom": [10.5, 10.5, 29.0], "elements": "O O O Si O Si O Si O O O Si Si O Si O Si O O Si O O O Si Si O O O Si Si O Si O Si O Si O Si O Si O O Si O Si O O O O Si O O O O O O O O O O Si O Si O Si O O O O O Si O Hf Hf O Hf O O O O O O Hf O Hf Hf O Hf O Hf O O O O O Hf Hf Hf O O Hf O Hf O O O O Hf Hf O O O Hf O O O Hf O O Hf O O O Hf O O O O O O Hf O Hf O O O Hf O O Hf O O Hf O O O O O Nb O Nb O O Sr Nb O O O O Nb O Sr Nb O Nb O O O O", "tags": "1110100110100011111010010000001110010101011001001011010100111100100011102221121221221211112211121112121211212121221211222122212121112122121212211111111111111111111111111", "positions_angstrom": [[2.734, 5.768, 9.756], [3.879, 1.864, 11.758], [4.399, 0.428, 9.603], [3.048, 6.274, 8.273], [5.98, 6.334, 9.848], [3.704, 4.766, 5.808], [3.866, 1.414, 7.319], [4.344, 0.385, 11.237], [0.604, 9.503, 11.887], [5.513, 8.206, 5.194], [6.645, 5.105, 11.928], [8.765, 9.824, 6.126], [5.03, 0.634, 8.135], [2.208, 0.648, 5.37], [2.058, 8.961, 11.306], [5.829, 10.393, 11.664], [5.678, 7.495, 8.769], [8.235, 9.585, 11.117], [8.59, 1.527, 9.618], [8.962, 6.721, 6.317], [4.397, 6.588, 11.878], [8.94, 5.704, 7.597], [10.147, 10.12, 5.282], [2.99, 6.057, 11.328], [7.987, 1.631, 8.113], [7.657, 6.452, 5.347], [0.04, 3.918, 8.754], [5.44, 9.821, 7.244], [5.764, 9.775, 5.637], [8.961, 4.293, 8.394], [3.33, 9.773, 11.865], [6.713, 9.168, 11.091], [0.773, 1.223, 9.155], [3.611, 1.467, 5.718], [2.461, 5.691, 5.205], [5.935, 6.459, 11.468], [8.666, 0.412, 7.316], [8.946, 1.989, 11.138], [1.766, 6.825, 7.452], [0.868, 10.108, 8.938], [6.324, 6.992, 7.391], [7.856, 4.336, 9.621], [3.635, 3.272, 10.955], [6.371, 1.542, 8.186], [6.106, 6.777, 5.785], [9.42, 0.892, 12.179], [8.414, 3.063, 7.464], [5.112, 5.533, 5.382], [2.077, 9.367, 9.735], [1.471, 6.856, 5.843], [6.235, 8.816, 9.552], [10.086, 9.283, 9.506], [4.819, 0.511, 5.042], [2.962, 4.491, 11.884], [8.879, 8.308, 6.722], [5.179, 3.609, 10.417], [3.632, 4.993, 7.429], [3.628, 3.132, 5.396], [2.062, 7.364, 11.612], [10.351, 2.9, 11.037], [9.709, 8.943, 11.055], [6.608, 7.819, 11.994], [1.202, 9.896, 5.788], [1.726, 8.403, 5.309], [6.787, 3.928, 10.815], [1.096, 9.805, 7.393], [4.09, 7.516, 8.472], [7.354, 10.024, 5.309], [7.578, 2.747, 11.61], [2.398, 3.035, 9.899], [0.799, 2.774, 9.688], [10.402, 6.494, 5.576], [4.642, 8.964, 22.909], [9.899, 8.959, 22.921], [5.789, 0.211, 23.343], [3.676, 8.992, 19.157], [2.3, 3.741, 19.266], [0.863, 1.959, 21.524], [5.96, 6.095, 15.382], [6.114, 5.463, 21.524], [5.785, 3.713, 23.338], [7.581, 5.179, 17.69], [4.638, 5.46, 22.908], [8.645, 1.959, 21.338], [6.362, 0.28, 17.991], [1.98, 0.211, 21.806], [7.434, 3.787, 19.732], [0.888, 0.102, 17.762], [2.668, 6.072, 17.334], [8.92, 5.5, 19.252], [0.866, 8.96, 21.526], [8.64, 5.462, 21.337], [2.25, 0.239, 19.658], [0.694, 6.429, 13.856], [2.227, 7.154, 19.672], [1.975, 7.209, 21.802], [3.709, 5.6, 19.134], [3.544, 1.904, 19.148], [7.627, 7.164, 19.726], [3.349, 0.215, 23.281], [0.879, 3.644, 17.659], [0.542, 7.205, 23.336], [1.004, 7.235, 18.056], [5.785, 7.211, 23.339], [6.88, 3.406, 15.886], [7.514, 0.218, 19.688], [8.603, 0.211, 23.299], [8.648, 9.17, 15.93], [4.64, 1.96, 22.91], [5.06, 2.07, 17.625], [3.388, 5.457, 21.319], [4.438, 0.084, 14.538], [1.976, 3.709, 21.803], [3.394, 8.972, 21.321], [4.867, 3.731, 19.556], [6.12, 8.964, 21.529], [9.012, 1.923, 19.341], [4.702, 7.3, 19.15], [3.345, 3.712, 23.277], [9.897, 1.956, 22.92], [0.86, 5.458, 21.52], [10.521, -0.041, 15.758], [8.6, 7.211, 23.294], [7.23, 3.711, 21.82], [0.542, 3.708, 23.338], [7.533, 2.131, 17.955], [3.392, 1.958, 21.32], [2.241, 1.64, 17.564], [3.346, 7.213, 23.271], [10.056, 0.155, 19.27], [8.775, 8.791, 19.266], [9.35, 1.937, 14.414], [9.894, 5.457, 22.92], [4.9, 9.504, 17.171], [8.599, 3.71, 23.294], [8.649, 8.968, 21.338], [7.801, 5.401, 15.616], [0.546, 0.208, 23.341], [10.109, 7.225, 19.545], [7.234, 0.212, 21.823], [3.768, 7.638, 15.058], [6.119, 1.961, 21.53], [7.23, 7.212, 21.821], [9.977, 3.656, 19.424], [10.085, 8.72, 17.511], [9.58, 7.434, 11.611], [2.176, 8.992, 17.72], [10.047, 1.976, 17.428], [10.418, 0.426, 13.832], [6.78, 8.831, 14.961], [8.462, 2.352, 16.059], [4.82, 0.199, 19.377], [10.501, 5.507, 17.771], [3.465, 2.178, 15.336], [6.197, 3.709, 18.178], [7.534, 9.092, 17.693], [8.641, 5.431, 13.69], [3.714, 4.603, 14.658], [1.475, 1.271, 13.708], [4.121, 5.879, 15.786], [8.86, 7.143, 15.555], [10.942, 3.933, 13.925], [9.58, 7.051, 13.573], [9.462, 9.066, 13.928], [5.004, 9.092, 15.317], [1.595, 3.611, 15.907], [7.691, 0.535, 16.076], [4.876, 4.953, 17.446], [9.375, 4.035, 15.915]]}, "run_times": ["melt and quench of 2 cells with the learned potential PET-MAD, 64 runs (169 atoms): 2,205 to 4,944 s each on 4 vCPUs (AMD EPYC, Intel Xeon).", "r²SCAN relaxation, 128 runs (169 atoms): 111 to 1,099 s each on 16 vCPUs (AMD EPYC, Intel Xeon).", "HSE06 single point, 4 runs (169 atoms): 455 to 618 s each on 16 vCPUs (AMD EPYC)."]}